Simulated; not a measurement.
{"series": "A free film of HfO2 with faces that come from the fluorite cube's {100}, 4 layers of cations thick, at its crystal's own lattice, bare", "what_changes": "the phase and its face", "about": "These values are gathered from the members' own records, and the series may have further members that aren't given here. A pair of members is compared in the methods that have both. The methods disagree on it if two put it in opposite orders, each by more than any stated margin, and it's otherwise too close to tell if one is within that margin. Signs are counted likewise. A percentage is null where the mean size is within the margin. Agreement between methods doesn't show that they're right.", "quantities": [{"quantity": "the mean surface energy of its two faces, in J/m²", "methods_and_checks": ["Single points, in VASP unless another code is named, on r²SCAN+rVV10 structures that the learned potential PET-MAD searched, at 0 K with static nuclei. One-shot HSE06 is HSE06's energy and levels on r²SCAN+rVV10's orbitals, without self-consistency. r²SCAN+rVV10's bare surface energies, as means over Wulff shapes, against 17 measured on oxides, nearly all by calorimetry on powders: 28% off on average (our mark is 25%), and 7 are too large in size; the changes between them are 79% off (mark 50%), and 37 of 49 go the right way. This missed our marks. The measurements disagree too: monoclinic ZrO2 has 3.45 J/m² by its heat of solution (Radha et al., 2009), and 1.93 by that of adsorbing water (Drazin and Castro, 2015). r²SCAN+rVV10's shifts of the outer atoms, against 18 from diffraction on TiO2, Al2O3, MgO and ZnO: 64% off on average (our mark is 40%), and 12 are too large in size; 16 of 18 have the right sign. This missed our marks. A search with twice the effort, from another seed, found a lower form, by over 0.02 J/m², in 0 of 40 bare films that keep their phase. The largest gain was 0.00 J/m², or 0% of their mean surface energy. The records give the forms so found, but a film with no such start may have missed as much."], "members": [{"member": "antipolar orthorhombic (Pbca), (001)", "note": "A film that we count as having left this phase is 0.22 J/m² lower in r²SCAN+rVV10. Any faces with which it leaves its phase are passed over, so its faces needn't be those that it has at other thicknesses. It was cut through a plane of cations, which left at least one face grooved or stepped, with its outer plane only partly filled. Its layers here are equal groups of cations in order of their heights as cut, and one may span two planes.", "r²SCAN+rVV10": 2.193, "r²SCAN": 1.92, "PBEsol": 1.778, "LDA": 2.021, "one-shot HSE06": 1.747}, {"member": "antipolar orthorhombic (Pbca), (010)", "note": "A film that we count as having left this phase is 0.20 J/m² lower in r²SCAN+rVV10. Any faces with which it leaves its phase are passed over, so its faces needn't be those that it has at other thicknesses.", "r²SCAN+rVV10": 2.184, "r²SCAN": 1.912, "PBEsol": 1.775, "LDA": 1.995, "one-shot HSE06": 1.723, "HSE06": 1.717}, {"member": "antipolar orthorhombic (Pbca), (100)", "note": "A film that we count as having left this phase is 0.35 J/m² lower in r²SCAN+rVV10. Any faces with which it leaves its phase are passed over, so its faces needn't be those that it has at other thicknesses.", "r²SCAN+rVV10": 2.363, "r²SCAN": 2.107, "PBEsol": 1.943, "LDA": 2.163, "one-shot HSE06": 1.953, "HSE06": 1.946}, {"member": "cubic (Fm-3m), (100)", "note": "It has left its phase, as it was cut."}, {"member": "monoclinic (P2₁/c), (001)", "r²SCAN+rVV10": 2.001, "r²SCAN": 1.741, "PBEsol": 1.676, "LDA": 1.964, "one-shot HSE06": 1.591, "HSE06": 1.587}, {"member": "monoclinic (P2₁/c), (010)", "note": "A film that we count as having left this phase is 0.86 J/m² lower in r²SCAN+rVV10. Any faces with which it leaves its phase are passed over, so its faces needn't be those that it has at other thicknesses.", "r²SCAN+rVV10": 2.449, "r²SCAN": 2.193, "PBEsol": 2.078, "LDA": 2.357, "one-shot HSE06": 2.034, "HSE06": 2.028}, {"member": "monoclinic (P2₁/c), (100)", "r²SCAN+rVV10": 2.192, "r²SCAN": 1.959, "PBEsol": 1.809, "LDA": 2.028, "one-shot HSE06": 1.821, "HSE06": 1.816}, {"member": "non-polar orthorhombic (Pbcn), (001)", "r²SCAN+rVV10": 2.006, "r²SCAN": 1.784, "PBEsol": 1.654, "LDA": 1.857, "one-shot HSE06": 1.639, "HSE06": 1.634}, {"member": "non-polar orthorhombic (Pbcn), (010)", "r²SCAN+rVV10": 1.739, "r²SCAN": 1.53, "PBEsol": 1.417, "LDA": 1.619, "one-shot HSE06": 1.414, "HSE06": 1.411}, {"member": "non-polar orthorhombic (Pbcn), (100)", "note": "A film that we count as having left this phase is 0.12 J/m² lower in r²SCAN+rVV10. Any faces with which it leaves its phase are passed over, so its faces needn't be those that it has at other thicknesses.", "r²SCAN+rVV10": 2.341, "r²SCAN": 2.113, "PBEsol": 1.928, "LDA": 2.123, "one-shot HSE06": 1.946, "HSE06": 1.938}, {"member": "polar orthorhombic (Pca2₁), (001)", "note": "It has left its phase, as it was cut, and its middle fits the non-polar orthorhombic (Pbcn) crystal."}, {"member": "polar orthorhombic (Pca2₁), (010)", "note": "A film that we count as having left this phase is 0.41 J/m² lower in r²SCAN+rVV10. Any faces with which it leaves its phase are passed over, so its faces needn't be those that it has at other thicknesses.", "r²SCAN+rVV10": 2.313, "r²SCAN": 2.065, "PBEsol": 1.901, "LDA": 2.117, "one-shot HSE06": 1.917, "HSE06": 1.911}, {"member": "polar orthorhombic (Pca2₁), (100)", "r²SCAN+rVV10": 1.941, "r²SCAN": 1.658, "PBEsol": 1.596, "LDA": 1.88, "one-shot HSE06": 1.486, "HSE06": 1.48}, {"member": "polar orthorhombic (Pmn2₁), (010)", "note": "The levels' k-mesh misses the film's lowest empty level, so its electron affinity and gap aren't given.", "r²SCAN+rVV10": 1.299, "r²SCAN": 1.029, "PBEsol": 0.989, "LDA": 1.268, "one-shot HSE06": 0.864, "HSE06": 0.864}, {"member": "polar orthorhombic (Pmn2₁), (101)", "note": "It has left its phase, as it was cut."}, {"member": "tetragonal (P4₂/nmc), (001)", "note": "A film that we count as having left this phase is 0.08 J/m² lower in r²SCAN+rVV10.", "r²SCAN+rVV10": 1.753, "r²SCAN": 1.471, "PBEsol": 1.428, "LDA": 1.729, "one-shot HSE06": 1.322, "HSE06": 1.318}, {"member": "tetragonal (P4₂/nmc), (110)", "note": "It keeps its phase only while its symmetry is held.", "r²SCAN+rVV10": 2.519, "r²SCAN": 2.238, "PBEsol": 2.147, "LDA": 2.469, "one-shot HSE06": 2.101, "HSE06": 2.096}], "agreement": {"margin": 0.02, "all methods": {"on_each_member's_sign": {"agree": 14, "disagree": 0}, "on_each_pair's_order": {"agree": 83, "disagree": 3, "too_close_to_tell": 5}}, "r²SCAN against r²SCAN+rVV10": {"on_each_member's_sign": {"agree": 14, "disagree": 0}, "on_each_pair's_order": {"agree": 85, "disagree": 0, "too_close_to_tell": 6}, "mean_difference": -0.255, "mean_absolute_difference_as_percent_of_the_mean_size": 12.2, "mean_absolute_difference_in_changes_between_members_as_percent_of_their_mean_size": 7.5}, "PBEsol against r²SCAN+rVV10": {"on_each_member's_sign": {"agree": 14, "disagree": 0}, "on_each_pair's_order": {"agree": 85, "disagree": 0, "too_close_to_tell": 6}, "mean_difference": -0.37, "mean_absolute_difference_as_percent_of_the_mean_size": 17.7, "mean_absolute_difference_in_changes_between_members_as_percent_of_their_mean_size": 12.5}, "LDA against r²SCAN+rVV10": {"on_each_member's_sign": {"agree": 14, "disagree": 0}, "on_each_pair's_order": {"agree": 84, "disagree": 1, "too_close_to_tell": 6}, "mean_difference": -0.122, "mean_absolute_difference_as_percent_of_the_mean_size": 5.8, "mean_absolute_difference_in_changes_between_members_as_percent_of_their_mean_size": 22.3}, "one-shot HSE06 against r²SCAN+rVV10": {"on_each_member's_sign": {"agree": 14, "disagree": 0}, "on_each_pair's_order": {"agree": 85, "disagree": 0, "too_close_to_tell": 6}, "mean_difference": -0.41, "mean_absolute_difference_as_percent_of_the_mean_size": 19.6, "mean_absolute_difference_in_changes_between_members_as_percent_of_their_mean_size": 11.4}, "HSE06 against r²SCAN+rVV10": {"on_each_member's_sign": {"agree": 13, "disagree": 0}, "on_each_pair's_order": {"agree": 74, "disagree": 0, "too_close_to_tell": 4}, "mean_difference": -0.412, "mean_absolute_difference_as_percent_of_the_mean_size": 19.8, "mean_absolute_difference_in_changes_between_members_as_percent_of_their_mean_size": 10.8}}}, {"quantity": "the film's energy over the compound's usual crystal, in meV per cation", "methods_and_checks": ["Single points, in VASP unless another code is named, on r²SCAN+rVV10 structures that the learned potential PET-MAD searched, at 0 K with static nuclei. One-shot HSE06 is HSE06's energy and levels on r²SCAN+rVV10's orbitals, without self-consistency. r²SCAN+rVV10's bare surface energies, as means over Wulff shapes, against 17 measured on oxides, nearly all by calorimetry on powders: 28% off on average (our mark is 25%), and 7 are too large in size; the changes between them are 79% off (mark 50%), and 37 of 49 go the right way. This missed our marks. The measurements disagree too: monoclinic ZrO2 has 3.45 J/m² by its heat of solution (Radha et al., 2009), and 1.93 by that of adsorbing water (Drazin and Castro, 2015). r²SCAN+rVV10's shifts of the outer atoms, against 18 from diffraction on TiO2, Al2O3, MgO and ZnO: 64% off on average (our mark is 40%), and 12 are too large in size; 16 of 18 have the right sign. This missed our marks. A search with twice the effort, from another seed, found a lower form, by over 0.02 J/m², in 0 of 40 bare films that keep their phase. The largest gain was 0.00 J/m², or 0% of their mean surface energy. The records give the forms so found, but a film with no such start may have missed as much."], "members": [{"member": "antipolar orthorhombic (Pbca), (001)", "note": "A film that we count as having left this phase is 0.22 J/m² lower in r²SCAN+rVV10. Any faces with which it leaves its phase are passed over, so its faces needn't be those that it has at other thicknesses. It was cut through a plane of cations, which left at least one face grooved or stepped, with its outer plane only partly filled. Its layers here are equal groups of cations in order of their heights as cut, and one may span two planes.", "r²SCAN+rVV10": 914.1, "r²SCAN": 823.4, "PBEsol": 764.1, "LDA": 849.2, "one-shot HSE06": 766.2}, {"member": "antipolar orthorhombic (Pbca), (010)", "note": "A film that we count as having left this phase is 0.20 J/m² lower in r²SCAN+rVV10. Any faces with which it leaves its phase are passed over, so its faces needn't be those that it has at other thicknesses.", "r²SCAN+rVV10": 880.9, "r²SCAN": 794.5, "PBEsol": 738.8, "LDA": 811.9, "one-shot HSE06": 732.9, "HSE06": 731.7}, {"member": "antipolar orthorhombic (Pbca), (100)", "note": "A film that we count as having left this phase is 0.35 J/m² lower in r²SCAN+rVV10. Any faces with which it leaves its phase are passed over, so its faces needn't be those that it has at other thicknesses.", "r²SCAN+rVV10": 993.4, "r²SCAN": 908.7, "PBEsol": 839.6, "LDA": 916.5, "one-shot HSE06": 858.3, "HSE06": 856.4}, {"member": "cubic (Fm-3m), (100)", "note": "It has left its phase, as it was cut.", "r²SCAN+rVV10": 792.0, "r²SCAN": 693.4, "PBEsol": 665.8, "LDA": 764.4, "one-shot HSE06": 632.8, "HSE06": 630.3}, {"member": "monoclinic (P2₁/c), (001)", "r²SCAN+rVV10": 823.3, "r²SCAN": 716.2, "PBEsol": 689.4, "LDA": 808.1, "one-shot HSE06": 654.4, "HSE06": 652.7}, {"member": "monoclinic (P2₁/c), (010)", "note": "A film that we count as having left this phase is 0.86 J/m² lower in r²SCAN+rVV10. Any faces with which it leaves its phase are passed over, so its faces needn't be those that it has at other thicknesses.", "r²SCAN+rVV10": 1006.7, "r²SCAN": 901.8, "PBEsol": 854.3, "LDA": 969.1, "one-shot HSE06": 836.3, "HSE06": 833.8}, {"member": "monoclinic (P2₁/c), (100)", "r²SCAN+rVV10": 930.7, "r²SCAN": 831.4, "PBEsol": 767.9, "LDA": 861.0, "one-shot HSE06": 772.8, "HSE06": 771.0}, {"member": "non-polar orthorhombic (Pbcn), (001)", "r²SCAN+rVV10": 996.0, "r²SCAN": 871.3, "PBEsol": 854.9, "LDA": 995.2, "one-shot HSE06": 780.5, "HSE06": 778.5}, {"member": "non-polar orthorhombic (Pbcn), (010)", "r²SCAN+rVV10": 812.4, "r²SCAN": 701.6, "PBEsol": 697.0, "LDA": 829.1, "one-shot HSE06": 628.1, "HSE06": 626.8}, {"member": "non-polar orthorhombic (Pbcn), (100)", "note": "A film that we count as having left this phase is 0.12 J/m² lower in r²SCAN+rVV10. Any faces with which it leaves its phase are passed over, so its faces needn't be those that it has at other thicknesses.", "r²SCAN+rVV10": 1205.6, "r²SCAN": 1072.2, "PBEsol": 1027.0, "LDA": 1169.0, "one-shot HSE06": 967.5, "HSE06": 963.9}, {"member": "polar orthorhombic (Pca2₁), (001)", "note": "It has left its phase, as it was cut, and its middle fits the non-polar orthorhombic (Pbcn) crystal.", "r²SCAN+rVV10": 844.3, "r²SCAN": 729.2, "PBEsol": 726.2, "LDA": 872.5, "one-shot HSE06": 659.3, "HSE06": 658.4}, {"member": "polar orthorhombic (Pca2₁), (010)", "note": "A film that we count as having left this phase is 0.41 J/m² lower in r²SCAN+rVV10. Any faces with which it leaves its phase are passed over, so its faces needn't be those that it has at other thicknesses.", "r²SCAN+rVV10": 994.7, "r²SCAN": 909.8, "PBEsol": 840.7, "LDA": 918.0, "one-shot HSE06": 859.4, "HSE06": 857.5}, {"member": "polar orthorhombic (Pca2₁), (100)", "r²SCAN+rVV10": 809.8, "r²SCAN": 715.3, "PBEsol": 689.2, "LDA": 789.7, "one-shot HSE06": 657.7, "HSE06": 655.9}, {"member": "polar orthorhombic (Pmn2₁), (010)", "note": "The levels' k-mesh misses the film's lowest empty level, so its electron affinity and gap aren't given.", "r²SCAN+rVV10": 632.7, "r²SCAN": 539.4, "PBEsol": 513.1, "LDA": 611.5, "one-shot HSE06": 484.1, "HSE06": 483.3}, {"member": "polar orthorhombic (Pmn2₁), (101)", "note": "It has left its phase, as it was cut.", "r²SCAN+rVV10": 811.2, "r²SCAN": 706.0, "PBEsol": 680.0, "LDA": 794.7, "one-shot HSE06": 644.0, "HSE06": 642.3}, {"member": "tetragonal (P4₂/nmc), (001)", "note": "A film that we count as having left this phase is 0.08 J/m² lower in r²SCAN+rVV10.", "r²SCAN+rVV10": 823.0, "r²SCAN": 730.9, "PBEsol": 701.4, "LDA": 800.4, "one-shot HSE06": 679.8, "HSE06": 677.6}, {"member": "tetragonal (P4₂/nmc), (110)", "note": "It keeps its phase only while its symmetry is held.", "r²SCAN+rVV10": 1149.8, "r²SCAN": 1055.7, "PBEsol": 1006.1, "LDA": 1116.3, "one-shot HSE06": 1007.8, "HSE06": 1005.2}], "agreement": {"margin": 3.0, "all methods": {"on_each_member's_sign": {"agree": 17, "disagree": 0}, "on_each_pair's_order": {"agree": 115, "disagree": 19, "too_close_to_tell": 2}}, "r²SCAN against r²SCAN+rVV10": {"on_each_member's_sign": {"agree": 17, "disagree": 0}, "on_each_pair's_order": {"agree": 125, "disagree": 2, "too_close_to_tell": 9}, "mean_difference": -101.0, "mean_absolute_difference_as_percent_of_the_mean_size": 11.2, "mean_absolute_difference_in_changes_between_members_as_percent_of_their_mean_size": 9.9}, "PBEsol against r²SCAN+rVV10": {"on_each_member's_sign": {"agree": 17, "disagree": 0}, "on_each_pair's_order": {"agree": 126, "disagree": 1, "too_close_to_tell": 9}, "mean_difference": -139.0, "mean_absolute_difference_as_percent_of_the_mean_size": 15.3, "mean_absolute_difference_in_changes_between_members_as_percent_of_their_mean_size": 13.2}, "LDA against r²SCAN+rVV10": {"on_each_member's_sign": {"agree": 17, "disagree": 0}, "on_each_pair's_order": {"agree": 122, "disagree": 7, "too_close_to_tell": 7}, "mean_difference": -32.0, "mean_absolute_difference_as_percent_of_the_mean_size": 4.1, "mean_absolute_difference_in_changes_between_members_as_percent_of_their_mean_size": 23.0}, "one-shot HSE06 against r²SCAN+rVV10": {"on_each_member's_sign": {"agree": 17, "disagree": 0}, "on_each_pair's_order": {"agree": 122, "disagree": 6, "too_close_to_tell": 8}, "mean_difference": -165.0, "mean_absolute_difference_as_percent_of_the_mean_size": 18.1, "mean_absolute_difference_in_changes_between_members_as_percent_of_their_mean_size": 19.1}, "HSE06 against r²SCAN+rVV10": {"on_each_member's_sign": {"agree": 16, "disagree": 0}, "on_each_pair's_order": {"agree": 106, "disagree": 6, "too_close_to_tell": 8}, "mean_difference": -168.0, "mean_absolute_difference_as_percent_of_the_mean_size": 18.5, "mean_absolute_difference_in_changes_between_members_as_percent_of_their_mean_size": 19.2}}}, {"quantity": "the film's gap, in eV", "methods_and_checks": ["Single points, in VASP unless another code is named, on r²SCAN+rVV10 structures that the learned potential PET-MAD searched, at 0 K with static nuclei. One-shot HSE06 is HSE06's energy and levels on r²SCAN+rVV10's orbitals, without self-consistency. The crystals' ionisation energies in HSE06, one-shot or self-consistent, against 9 from photoemission on oxides and GaN: 7% off on average (our mark is 10%), and 3 are too large in size; the changes between them are 71% off (mark 50%), and 24 of 27 go the right way. This missed our marks. A search with twice the effort, from another seed, found a lower form, by over 0.02 J/m², in 0 of 40 bare films that keep their phase. The largest gain was 0.00 J/m², or 0% of their mean surface energy. The records give the forms so found, but a film with no such start may have missed as much. One-shot gaps are wider than self-consistent ones by 10% in TiO2, 32% in CeO2, and within 5% of them in our other compounds that had both."], "members": [{"member": "antipolar orthorhombic (Pbca), (001)", "note": "A film that we count as having left this phase is 0.22 J/m² lower in r²SCAN+rVV10. Any faces with which it leaves its phase are passed over, so its faces needn't be those that it has at other thicknesses. It was cut through a plane of cations, which left at least one face grooved or stepped, with its outer plane only partly filled. Its layers here are equal groups of cations in order of their heights as cut, and one may span two planes.", "r²SCAN+rVV10": 4.55, "one-shot HSE06": 5.7}, {"member": "antipolar orthorhombic (Pbca), (010)", "note": "A film that we count as having left this phase is 0.20 J/m² lower in r²SCAN+rVV10. Any faces with which it leaves its phase are passed over, so its faces needn't be those that it has at other thicknesses.", "r²SCAN+rVV10": 4.06, "one-shot HSE06": 5.34, "HSE06": 5.19}, {"member": "antipolar orthorhombic (Pbca), (100)", "note": "A film that we count as having left this phase is 0.35 J/m² lower in r²SCAN+rVV10. Any faces with which it leaves its phase are passed over, so its faces needn't be those that it has at other thicknesses.", "r²SCAN+rVV10": 4.31, "one-shot HSE06": 5.49, "HSE06": 5.39}, {"member": "cubic (Fm-3m), (100)", "note": "It has left its phase, as it was cut.", "r²SCAN+rVV10": 4.27, "one-shot HSE06": 5.49, "HSE06": 5.37}, {"member": "monoclinic (P2₁/c), (001)", "r²SCAN+rVV10": 4.19, "one-shot HSE06": 5.4, "HSE06": 5.27}, {"member": "monoclinic (P2₁/c), (010)", "note": "A film that we count as having left this phase is 0.86 J/m² lower in r²SCAN+rVV10. Any faces with which it leaves its phase are passed over, so its faces needn't be those that it has at other thicknesses.", "r²SCAN+rVV10": 4.12, "one-shot HSE06": 5.3, "HSE06": 5.18}, {"member": "monoclinic (P2₁/c), (100)", "r²SCAN+rVV10": 4.2, "one-shot HSE06": 5.38, "HSE06": 5.25}, {"member": "non-polar orthorhombic (Pbcn), (001)", "r²SCAN+rVV10": 4.05, "one-shot HSE06": 5.16, "HSE06": 5.06}, {"member": "non-polar orthorhombic (Pbcn), (010)", "r²SCAN+rVV10": 4.61, "one-shot HSE06": 5.86, "HSE06": 5.75}, {"member": "non-polar orthorhombic (Pbcn), (100)", "note": "A film that we count as having left this phase is 0.12 J/m² lower in r²SCAN+rVV10. Any faces with which it leaves its phase are passed over, so its faces needn't be those that it has at other thicknesses.", "r²SCAN+rVV10": 4.46, "one-shot HSE06": 5.55, "HSE06": 5.47}, {"member": "polar orthorhombic (Pca2₁), (001)", "note": "It has left its phase, as it was cut, and its middle fits the non-polar orthorhombic (Pbcn) crystal.", "r²SCAN+rVV10": 4.5, "one-shot HSE06": 5.76, "HSE06": 5.63}, {"member": "polar orthorhombic (Pca2₁), (010)", "note": "A film that we count as having left this phase is 0.41 J/m² lower in r²SCAN+rVV10. Any faces with which it leaves its phase are passed over, so its faces needn't be those that it has at other thicknesses.", "r²SCAN+rVV10": 4.31, "one-shot HSE06": 5.49, "HSE06": 5.39}, {"member": "polar orthorhombic (Pca2₁), (100)", "r²SCAN+rVV10": 4.35, "one-shot HSE06": 5.6, "HSE06": 5.48}, {"member": "polar orthorhombic (Pmn2₁), (010)", "note": "The levels' k-mesh misses the film's lowest empty level, so its electron affinity and gap aren't given."}, {"member": "polar orthorhombic (Pmn2₁), (101)", "note": "It has left its phase, as it was cut.", "r²SCAN+rVV10": 4.2, "one-shot HSE06": 5.41, "HSE06": 5.28}, {"member": "tetragonal (P4₂/nmc), (001)", "note": "A film that we count as having left this phase is 0.08 J/m² lower in r²SCAN+rVV10.", "r²SCAN+rVV10": 4.24, "one-shot HSE06": 5.51, "HSE06": 5.39}, {"member": "tetragonal (P4₂/nmc), (110)", "note": "It keeps its phase only while its symmetry is held.", "r²SCAN+rVV10": 3.74, "one-shot HSE06": 4.92, "HSE06": 4.79}], "agreement": {"margin": 0.05, "all methods": {"on_each_member's_sign": {"agree": 16, "disagree": 0}, "on_each_pair's_order": {"agree": 99, "disagree": 0, "too_close_to_tell": 21}}, "one-shot HSE06 against r²SCAN+rVV10": {"on_each_member's_sign": {"agree": 16, "disagree": 0}, "on_each_pair's_order": {"agree": 99, "disagree": 0, "too_close_to_tell": 21}, "mean_difference": 1.2, "mean_absolute_difference_as_percent_of_the_mean_size": 28.2, "mean_absolute_difference_in_changes_between_members_as_percent_of_their_mean_size": 25.7}, "HSE06 against r²SCAN+rVV10": {"on_each_member's_sign": {"agree": 15, "disagree": 0}, "on_each_pair's_order": {"agree": 87, "disagree": 0, "too_close_to_tell": 18}, "mean_difference": 1.09, "mean_absolute_difference_as_percent_of_the_mean_size": 25.6, "mean_absolute_difference_in_changes_between_members_as_percent_of_their_mean_size": 22.1}}}, {"quantity": "the crystal's ionisation energy through the film's faces, as their mean, in eV", "methods_and_checks": ["Single points, in VASP unless another code is named, on r²SCAN+rVV10 structures that the learned potential PET-MAD searched, at 0 K with static nuclei. One-shot HSE06 is HSE06's energy and levels on r²SCAN+rVV10's orbitals, without self-consistency. The crystals' ionisation energies in HSE06, one-shot or self-consistent, against 9 from photoemission on oxides and GaN: 7% off on average (our mark is 10%), and 3 are too large in size; the changes between them are 71% off (mark 50%), and 24 of 27 go the right way. This missed our marks. A search with twice the effort, from another seed, found a lower form, by over 0.02 J/m², in 0 of 40 bare films that keep their phase. The largest gain was 0.00 J/m², or 0% of their mean surface energy. The records give the forms so found, but a film with no such start may have missed as much. One-shot gaps are wider than self-consistent ones by 10% in TiO2, 32% in CeO2, and within 5% of them in our other compounds that had both."], "members": [{"member": "antipolar orthorhombic (Pbca), (001)", "note": "A film that we count as having left this phase is 0.22 J/m² lower in r²SCAN+rVV10. Any faces with which it leaves its phase are passed over, so its faces needn't be those that it has at other thicknesses. It was cut through a plane of cations, which left at least one face grooved or stepped, with its outer plane only partly filled. Its layers here are equal groups of cations in order of their heights as cut, and one may span two planes.", "r²SCAN+rVV10": 6.76, "one-shot HSE06": 7.52}, {"member": "antipolar orthorhombic (Pbca), (010)", "note": "A film that we count as having left this phase is 0.20 J/m² lower in r²SCAN+rVV10. Any faces with which it leaves its phase are passed over, so its faces needn't be those that it has at other thicknesses.", "r²SCAN+rVV10": 9.23, "one-shot HSE06": 9.98, "HSE06": 10.03}, {"member": "antipolar orthorhombic (Pbca), (100)", "note": "A film that we count as having left this phase is 0.35 J/m² lower in r²SCAN+rVV10. Any faces with which it leaves its phase are passed over, so its faces needn't be those that it has at other thicknesses.", "r²SCAN+rVV10": 7.98, "one-shot HSE06": 8.74, "HSE06": 8.73}, {"member": "cubic (Fm-3m), (100)", "note": "It has left its phase, as it was cut."}, {"member": "monoclinic (P2₁/c), (001)", "r²SCAN+rVV10": 7.8, "one-shot HSE06": 8.54, "HSE06": 8.52}, {"member": "monoclinic (P2₁/c), (010)", "note": "A film that we count as having left this phase is 0.86 J/m² lower in r²SCAN+rVV10. Any faces with which it leaves its phase are passed over, so its faces needn't be those that it has at other thicknesses.", "r²SCAN+rVV10": 8.14, "one-shot HSE06": 8.87, "HSE06": 8.86}, {"member": "monoclinic (P2₁/c), (100)", "r²SCAN+rVV10": 7.94, "one-shot HSE06": 8.68, "HSE06": 8.69}, {"member": "non-polar orthorhombic (Pbcn), (001)", "r²SCAN+rVV10": 7.69, "one-shot HSE06": 8.44, "HSE06": 8.43}, {"member": "non-polar orthorhombic (Pbcn), (010)", "r²SCAN+rVV10": 7.89, "one-shot HSE06": 8.63, "HSE06": 8.61}, {"member": "non-polar orthorhombic (Pbcn), (100)", "note": "A film that we count as having left this phase is 0.12 J/m² lower in r²SCAN+rVV10. Any faces with which it leaves its phase are passed over, so its faces needn't be those that it has at other thicknesses.", "r²SCAN+rVV10": 8.16, "one-shot HSE06": 8.89, "HSE06": 8.89}, {"member": "polar orthorhombic (Pca2₁), (001)", "note": "It has left its phase, as it was cut, and its middle fits the non-polar orthorhombic (Pbcn) crystal."}, {"member": "polar orthorhombic (Pca2₁), (010)", "note": "A film that we count as having left this phase is 0.41 J/m² lower in r²SCAN+rVV10. Any faces with which it leaves its phase are passed over, so its faces needn't be those that it has at other thicknesses.", "r²SCAN+rVV10": 7.85, "one-shot HSE06": 8.6, "HSE06": 8.6}, {"member": "polar orthorhombic (Pca2₁), (100)", "r²SCAN+rVV10": 7.94, "one-shot HSE06": 8.7, "HSE06": 8.69}, {"member": "polar orthorhombic (Pmn2₁), (010)", "note": "The levels' k-mesh misses the film's lowest empty level, so its electron affinity and gap aren't given.", "r²SCAN+rVV10": 8.41, "one-shot HSE06": 9.17, "HSE06": 9.19}, {"member": "polar orthorhombic (Pmn2₁), (101)", "note": "It has left its phase, as it was cut."}, {"member": "tetragonal (P4₂/nmc), (001)", "note": "A film that we count as having left this phase is 0.08 J/m² lower in r²SCAN+rVV10.", "r²SCAN+rVV10": 8.18, "one-shot HSE06": 8.9, "HSE06": 8.92}, {"member": "tetragonal (P4₂/nmc), (110)", "note": "It keeps its phase only while its symmetry is held.", "r²SCAN+rVV10": 8.35, "one-shot HSE06": 9.06, "HSE06": 9.09}], "agreement": {"margin": 0.05, "all methods": {"on_each_member's_sign": {"agree": 14, "disagree": 0}, "on_each_pair's_order": {"agree": 81, "disagree": 0, "too_close_to_tell": 10}}, "one-shot HSE06 against r²SCAN+rVV10": {"on_each_member's_sign": {"agree": 14, "disagree": 0}, "on_each_pair's_order": {"agree": 81, "disagree": 0, "too_close_to_tell": 10}, "mean_difference": 0.743, "mean_absolute_difference_as_percent_of_the_mean_size": 9.3, "mean_absolute_difference_in_changes_between_members_as_percent_of_their_mean_size": 3.4}, "HSE06 against r²SCAN+rVV10": {"on_each_member's_sign": {"agree": 13, "disagree": 0}, "on_each_pair's_order": {"agree": 68, "disagree": 0, "too_close_to_tell": 10}, "mean_difference": 0.745, "mean_absolute_difference_as_percent_of_the_mean_size": 9.2, "mean_absolute_difference_in_changes_between_members_as_percent_of_their_mean_size": 6.3}}}, {"quantity": "the mean surface stress, in N/m", "methods_and_checks": ["Single points, in VASP unless another code is named, on r²SCAN+rVV10 structures that the learned potential PET-MAD searched, at 0 K with static nuclei. One-shot HSE06 is HSE06's energy and levels on r²SCAN+rVV10's orbitals, without self-consistency. It hasn't been checked against measurements. A search with twice the effort, from another seed, found a lower form, by over 0.02 J/m², in 0 of 40 bare films that keep their phase. The largest gain was 0.00 J/m², or 0% of their mean surface energy. The records give the forms so found, but a film with no such start may have missed as much."], "members": [{"member": "antipolar orthorhombic (Pbca), (001)", "note": "A film that we count as having left this phase is 0.22 J/m² lower in r²SCAN+rVV10. Any faces with which it leaves its phase are passed over, so its faces needn't be those that it has at other thicknesses. It was cut through a plane of cations, which left at least one face grooved or stepped, with its outer plane only partly filled. Its layers here are equal groups of cations in order of their heights as cut, and one may span two planes.", "r²SCAN+rVV10": -0.21}, {"member": "antipolar orthorhombic (Pbca), (010)", "note": "A film that we count as having left this phase is 0.20 J/m² lower in r²SCAN+rVV10. Any faces with which it leaves its phase are passed over, so its faces needn't be those that it has at other thicknesses.", "r²SCAN+rVV10": -3.48}, {"member": "antipolar orthorhombic (Pbca), (100)", "note": "A film that we count as having left this phase is 0.35 J/m² lower in r²SCAN+rVV10. Any faces with which it leaves its phase are passed over, so its faces needn't be those that it has at other thicknesses.", "r²SCAN+rVV10": -0.79}, {"member": "cubic (Fm-3m), (100)", "note": "It has left its phase, as it was cut."}, {"member": "monoclinic (P2₁/c), (001)", "r²SCAN+rVV10": 3.58}, {"member": "monoclinic (P2₁/c), (010)", "note": "A film that we count as having left this phase is 0.86 J/m² lower in r²SCAN+rVV10. Any faces with which it leaves its phase are passed over, so its faces needn't be those that it has at other thicknesses.", "r²SCAN+rVV10": 1.63}, {"member": "monoclinic (P2₁/c), (100)", "r²SCAN+rVV10": 0.19}, {"member": "non-polar orthorhombic (Pbcn), (001)", "r²SCAN+rVV10": -0.06}, {"member": "non-polar orthorhombic (Pbcn), (010)", "r²SCAN+rVV10": 2.21}, {"member": "non-polar orthorhombic (Pbcn), (100)", "note": "A film that we count as having left this phase is 0.12 J/m² lower in r²SCAN+rVV10. Any faces with which it leaves its phase are passed over, so its faces needn't be those that it has at other thicknesses.", "r²SCAN+rVV10": -2.37}, {"member": "polar orthorhombic (Pca2₁), (001)", "note": "It has left its phase, as it was cut, and its middle fits the non-polar orthorhombic (Pbcn) crystal."}, {"member": "polar orthorhombic (Pca2₁), (010)", "note": "A film that we count as having left this phase is 0.41 J/m² lower in r²SCAN+rVV10. Any faces with which it leaves its phase are passed over, so its faces needn't be those that it has at other thicknesses.", "r²SCAN+rVV10": -0.68}, {"member": "polar orthorhombic (Pca2₁), (100)", "r²SCAN+rVV10": 1.15}, {"member": "polar orthorhombic (Pmn2₁), (010)", "note": "The levels' k-mesh misses the film's lowest empty level, so its electron affinity and gap aren't given.", "r²SCAN+rVV10": 2.41}, {"member": "polar orthorhombic (Pmn2₁), (101)", "note": "It has left its phase, as it was cut."}, {"member": "tetragonal (P4₂/nmc), (001)", "note": "A film that we count as having left this phase is 0.08 J/m² lower in r²SCAN+rVV10.", "r²SCAN+rVV10": 2.21}, {"member": "tetragonal (P4₂/nmc), (110)", "note": "It keeps its phase only while its symmetry is held.", "r²SCAN+rVV10": 4.32}]}, {"quantity": "the vacuum's level beside the polarisation's negative face, over that beside its positive one, in eV", "methods_and_checks": ["Single points, in VASP unless another code is named, on r²SCAN+rVV10 structures that the learned potential PET-MAD searched, at 0 K with static nuclei. One-shot HSE06 is HSE06's energy and levels on r²SCAN+rVV10's orbitals, without self-consistency. It hasn't been checked against measurements. A search with twice the effort, from another seed, found a lower form, by over 0.02 J/m², in 0 of 40 bare films that keep their phase. The largest gain was 0.00 J/m², or 0% of their mean surface energy. The records give the forms so found, but a film with no such start may have missed as much."], "members": [{"member": "polar orthorhombic (Pca2₁), (001)", "note": "It has left its phase, as it was cut, and its middle fits the non-polar orthorhombic (Pbcn) crystal.", "r²SCAN+rVV10": 0.0, "r²SCAN": 0.0, "PBEsol": 0.0, "LDA": 0.0}, {"member": "polar orthorhombic (Pmn2₁), (101)", "note": "It has left its phase, as it was cut.", "r²SCAN+rVV10": 0.0, "r²SCAN": 0.0, "PBEsol": 0.0, "LDA": 0.0}], "agreement": {"margin": 0.05, "all methods": {"on_each_member's_sign": {"agree": 0, "disagree": 0, "too_close_to_tell": 2}, "on_each_pair's_order": {"agree": 0, "disagree": 0, "too_close_to_tell": 1}}, "r²SCAN against r²SCAN+rVV10": {"on_each_member's_sign": {"agree": 0, "disagree": 0, "too_close_to_tell": 2}, "on_each_pair's_order": {"agree": 0, "disagree": 0, "too_close_to_tell": 1}, "mean_difference": 0.0, "mean_absolute_difference_as_percent_of_the_mean_size": null, "mean_absolute_difference_in_changes_between_members_as_percent_of_their_mean_size": null}, "PBEsol against r²SCAN+rVV10": {"on_each_member's_sign": {"agree": 0, "disagree": 0, "too_close_to_tell": 2}, "on_each_pair's_order": {"agree": 0, "disagree": 0, "too_close_to_tell": 1}, "mean_difference": 0.0, "mean_absolute_difference_as_percent_of_the_mean_size": null, "mean_absolute_difference_in_changes_between_members_as_percent_of_their_mean_size": null}, "LDA against r²SCAN+rVV10": {"on_each_member's_sign": {"agree": 0, "disagree": 0, "too_close_to_tell": 2}, "on_each_pair's_order": {"agree": 0, "disagree": 0, "too_close_to_tell": 1}, "mean_difference": 0.0, "mean_absolute_difference_as_percent_of_the_mean_size": null, "mean_absolute_difference_in_changes_between_members_as_percent_of_their_mean_size": null}}}, {"quantity": "the polar shift in the film's middle, as a percentage of the crystal's", "methods_and_checks": ["Single points, in VASP unless another code is named, on r²SCAN+rVV10 structures that the learned potential PET-MAD searched, at 0 K with static nuclei. One-shot HSE06 is HSE06's energy and levels on r²SCAN+rVV10's orbitals, without self-consistency. It hasn't been checked against measurements. A search with twice the effort, from another seed, found a lower form, by over 0.02 J/m², in 0 of 40 bare films that keep their phase. The largest gain was 0.00 J/m², or 0% of their mean surface energy. The records give the forms so found, but a film with no such start may have missed as much."], "members": [{"member": "polar orthorhombic (Pca2₁), (001)", "note": "It has left its phase, as it was cut, and its middle fits the non-polar orthorhombic (Pbcn) crystal."}, {"member": "polar orthorhombic (Pca2₁), (010)", "note": "A film that we count as having left this phase is 0.41 J/m² lower in r²SCAN+rVV10. Any faces with which it leaves its phase are passed over, so its faces needn't be those that it has at other thicknesses.", "r²SCAN+rVV10": 108.0}, {"member": "polar orthorhombic (Pca2₁), (100)", "r²SCAN+rVV10": 55.0}, {"member": "polar orthorhombic (Pmn2₁), (010)", "note": "The levels' k-mesh misses the film's lowest empty level, so its electron affinity and gap aren't given.", "r²SCAN+rVV10": 88.0}, {"member": "polar orthorhombic (Pmn2₁), (101)", "note": "It has left its phase, as it was cut."}]}]}